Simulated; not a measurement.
{"formula": "MoIr", "space_group": "P4/mmm", "property": "optical response and colour of a metal", "method": {"name": "r²SCAN", "program": "dft", "known_error": "In our tests on 21 metals, its reflectance near 633 nm missed the measured one by 4 percentage points in the median, but by 19 to 28 in copper, TiN and AuAl₂, and in an earlier test by 38 in VN."}, "notes": ["The spectrum is that of independent particles, without local fields or spin–orbit coupling. The free electrons' damping isn't calculated, but taken as 0.1 eV. The transitions between bands are smeared by 0.1 eV, and their lifetimes, which would smooth peaks and dips, are left out.", "A reflectance is a flat surface's at normal incidence, and the colour is that of its mirror reflection in daylight. They and ε are means over polarisations. The film is free-standing and has that mean ε, and the sunlight is AM1.5G. The sphere is far smaller than the wavelength, and a value for a range is a mean over photon energy.", "The lowest plasmon is taken as the first energy at which ε₁ rises through zero with an ε₂ under 2, or under 5 if that zero is sharp. The strongest peak of energy loss can lie far higher. Over 8 eV ε₁ often grazes zero, so the plasmon can be many eV wide, and another zero could have counted. Its energy hasn't been tested against measurement."], "structure": {"cell": {"a": 2.751, "c": 3.897}, "sites": [["Mo", "1a", 0, 0, 0], ["Ir", "1d", 0.5, 0.5, 0.5]], "relaxed_in": "r²SCAN", "starting_structure": "a calculated one from the Alexandria database"}, "values": {"unscreened_plasma_energy_of_free_electrons_eV": 7.57, "least_unscreened_plasma_energy_over_polarisations_eV": 7.06, "polarisation_of_plasmon_and_onset": "none, as they are those of the mean ε", "lowest_plasmon_eV": 13.33, "interband_onset_eV": null, "reflectance_percent": {"450 nm": 63, "550 nm": 62, "633 nm": 62, "650 nm": 62}, "permittivity_at_633_nm": {"ε1": 2.4, "ε2": 36}, "interband_ε2": {"0.5 eV": 21, "0.75 eV": 31, "1 eV": 42, "1.25 eV": 45, "1.5 eV": 39, "2 eV": 35, "3 eV": 30, "5 eV": 14}, "colour_CIELAB": {"L*": 83, "a*": -1, "b*": 0, "C*": 1}, "sunlight_absorbed_by_an_opaque_piece_percent": 33, "daylight_through_a_10_nm_film_percent": 11, "width_of_hyperbolic_range_eV": 0.0, "absorption_of_a_small_sphere_in_water_um2_per_um3": {"400 to 700 nm": 7.7, "700 to 1350 nm": 3.3}, "mean_interband_ε2_from_800_to_2500_nm": 37}, "ground_state": {"method": "r²SCAN", "program": "dft", "energy_above_hull_meV_per_atom": 22, "magnetic_order": "none"}, "notes_on_the_results": {"notes": ["The free electrons' plasma energy is 7.57 eV (7.8 across c and 7.1 along c). The mean ε₁ first rises through zero at 1.68 eV, but with an ε₂ of 36 that is too damped to count as a plasmon. The lowest zero that is sharp, or has little loss, is the plasmon at 13.33 eV.", "Up to 8 eV, the mean ε₂ of the transitions between bands has a local peak of 45 at 1.3 eV. It is already over 1 at 0.3 eV, the lowest energy that is looked at, so no onset is given. A clear window, in which it stays under 1 just above the plasmon, is looked for only where the plasmon lies under 5 eV.", "At 633 nm, by axis, ε is −2.4 + 36i across c and 12 + 36i along c. Depending on the polarisation, it reflects 64% across c and 59% along c, a contrast of 4 points by the unrounded values.", "The absorption of a small sphere of it in water has no strong, clear peak between 0.5 and 5 eV, but rises to 31 μm² per μm³ by 5 eV. The sphere's plasmon needs ε₁ near −3.5 and a small ε₂.", "From 1.05 eV to 2.15 eV, ε₁ is negative for one polarisation and positive for another, and that is the widest of several such stretches. But to count as hyperbolic it has to be larger in size than ε₂ in both, and no such range is 0.05 eV wide. Within that stretch it comes nearest at 1.60 eV, where ε is −7.8 + 39i across c and 6.3 + 32i along c.", "The remaining notes are on the crystal's structure and ground state.", "The crystal lies 22 meV per atom above another structure of this formula, a measured one (COD 1523679) in space group Pmma."]}, "run_times": {"this_property": ["r²SCAN single point with independent-particle optics (2 atoms, 1,936 k-points, 968-point k-mesh for the optics, 37 bands, k·p interpolation between the k-points): 11 s on 4 vCPUs (AMD EPYC)."]}}